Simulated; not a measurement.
{"series": "on α-cristobalite SiO₂(101) with 4.9 single silanols per nm²: first SiL₄ binds at O–H and loses L as HL; and in this step H₂ replaces the grafted group's L with H, releasing HL", "what_changes": "the ligand L", "about": "These values are gathered from the members' own records, and the series may have further members that aren't given here. A pair of members is compared in the methods that have both. The methods disagree on it if two put it in opposite orders, each by more than any stated margin, and it's otherwise too close to tell if one is within that margin. Signs are counted likewise. A percentage is null where the mean size is within the margin. Agreement between methods doesn't show that they're right.", "quantities": [{"quantity": "the barrier from the lowest earlier minimum on the surface to the saddle, in eV", "methods_and_checks": ["Plane-wave PAW DFT on slabs in VASP 6.6.1, with no zero-point terms. A learned potential proposed the structures, r²SCAN+rVV10 converged them, and any other method is a single point on those. This sort of step missed our check against measurements. Against 4 measured apparent activation energies, of silanes with silica's OH and of water with Al–CH₃, with zero-point terms added, r²SCAN+rVV10 was off by 0.27 eV on average (31% of their mean size), and too low in 2. On the same structures the error was 0.26 eV (30%) in HSE06-D3(BJ), 0.28 eV (33%) in rev-vdW-DF2, 0.48 eV (56%) in RPBE. Of 5 differences over 0.3 eV between those cases, r²SCAN+rVV10 had the right sign in 3, and was off by 0.45 eV (55%) on average. One reference was measured in supercritical CO₂, and one is our slope through two measured rates. No barrier of a metal precursor, or on a nitride, was checked. As a rough test of energies, one molecule's ligand exchanges in r²SCAN+rVV10 released this share of a whole cycle's measured heat, which includes the film's condensation: 72% for Al₂O₃. These checks, and any counts of repeated searches, are from calculations in our DFT code, another code. On our DFT code's structures for 81 cases, VASP's barriers and energies differed from that code's by a mean 0.016 eV in r²SCAN+rVV10 (1.4% of their mean size), by 0.009 eV or less in HSE06-D3(BJ) and RPBE (under 1%), and by 0.031 eV in rev-vdW-DF2 (3%). In the 38 quickest of 64 cases that were repeated whole, r²SCAN+rVV10's values differed by a median 0.013 eV (1%). But three of those searches ended with another path or site, and had values up to fourfold, or 1.5 eV, apart. RPBE has no dispersion term, so can put a state that dispersion binds, as it does a large adsorbed molecule, far too high. The methods' agreement is therefore also counted without it. A value “on a cluster” is a hybrid's on the slab, corrected to the named method on a cluster that is cut from it, and so isn't independent of that hybrid's."], "members": [{"member": "Cl", "r²SCAN+rVV10": 2.2, "CCSD(T) on a cluster": 2.47, "HSE06-D3(BJ)": 2.21, "rev-vdW-DF2": 2.16, "RPBE": 2.24, "ωB97M-V on a cluster": 2.39}, {"member": "OEt", "r²SCAN+rVV10": 2.05, "CCSD(T) on a cluster": 2.33, "HSE06-D3(BJ)": 2.07, "rev-vdW-DF2": 2.0, "RPBE": 2.22, "ωB97M-V on a cluster": 2.22}], "agreement": {"margin": 0.03, "all methods but CCSD(T) on a cluster and RPBE and ωB97M-V on a cluster": {"on_each_member's_sign": {"agree": 2, "disagree": 0}, "on_each_pair's_order": {"agree": 1, "disagree": 0}}, "all methods": {"on_each_member's_sign": {"agree": 2, "disagree": 0}, "on_each_pair's_order": {"agree": 0, "disagree": 0, "too_close_to_tell": 1}}, "HSE06-D3(BJ) against r²SCAN+rVV10": {"on_each_member's_sign": {"agree": 2, "disagree": 0}, "on_each_pair's_order": {"agree": 1, "disagree": 0}, "mean_difference": 0.015, "mean_absolute_difference_as_percent_of_the_mean_size": 0.7, "mean_absolute_difference_in_changes_between_members_as_percent_of_their_mean_size": 6.7}, "rev-vdW-DF2 against r²SCAN+rVV10": {"on_each_member's_sign": {"agree": 2, "disagree": 0}, "on_each_pair's_order": {"agree": 1, "disagree": 0}, "mean_difference": -0.045, "mean_absolute_difference_as_percent_of_the_mean_size": 2.1, "mean_absolute_difference_in_changes_between_members_as_percent_of_their_mean_size": 6.7}, "CCSD(T) on a cluster against r²SCAN+rVV10": {"on_each_member's_sign": {"agree": 2, "disagree": 0}, "on_each_pair's_order": {"agree": 1, "disagree": 0}, "mean_difference": 0.275, "mean_absolute_difference_as_percent_of_the_mean_size": 12.9, "mean_absolute_difference_in_changes_between_members_as_percent_of_their_mean_size": 6.7}, "RPBE against r²SCAN+rVV10": {"on_each_member's_sign": {"agree": 2, "disagree": 0}, "on_each_pair's_order": {"agree": 0, "disagree": 0, "too_close_to_tell": 1}, "mean_difference": 0.105, "mean_absolute_difference_as_percent_of_the_mean_size": 4.9, "mean_absolute_difference_in_changes_between_members_as_percent_of_their_mean_size": 86.7}, "ωB97M-V on a cluster against r²SCAN+rVV10": {"on_each_member's_sign": {"agree": 2, "disagree": 0}, "on_each_pair's_order": {"agree": 1, "disagree": 0}, "mean_difference": 0.18, "mean_absolute_difference_as_percent_of_the_mean_size": 8.5, "mean_absolute_difference_in_changes_between_members_as_percent_of_their_mean_size": 13.3}}}, {"quantity": "the largest rise on the whole way from the reactants to the products, any desorption included, in eV", "methods_and_checks": ["Plane-wave PAW DFT on slabs in VASP 6.6.1, with no zero-point terms. A learned potential proposed the structures, r²SCAN+rVV10 converged them, and any other method is a single point on those. This sort of step missed our check against measurements. Against 4 measured apparent activation energies, of silanes with silica's OH and of water with Al–CH₃, with zero-point terms added, r²SCAN+rVV10 was off by 0.27 eV on average (31% of their mean size), and too low in 2. On the same structures the error was 0.26 eV (30%) in HSE06-D3(BJ), 0.28 eV (33%) in rev-vdW-DF2, 0.48 eV (56%) in RPBE. Of 5 differences over 0.3 eV between those cases, r²SCAN+rVV10 had the right sign in 3, and was off by 0.45 eV (55%) on average. One reference was measured in supercritical CO₂, and one is our slope through two measured rates. No barrier of a metal precursor, or on a nitride, was checked. As a rough test of energies, one molecule's ligand exchanges in r²SCAN+rVV10 released this share of a whole cycle's measured heat, which includes the film's condensation: 72% for Al₂O₃. These checks, and any counts of repeated searches, are from calculations in our DFT code, another code. On our DFT code's structures for 81 cases, VASP's barriers and energies differed from that code's by a mean 0.016 eV in r²SCAN+rVV10 (1.4% of their mean size), by 0.009 eV or less in HSE06-D3(BJ) and RPBE (under 1%), and by 0.031 eV in rev-vdW-DF2 (3%). In the 38 quickest of 64 cases that were repeated whole, r²SCAN+rVV10's values differed by a median 0.013 eV (1%). But three of those searches ended with another path or site, and had values up to fourfold, or 1.5 eV, apart. RPBE has no dispersion term, so can put a state that dispersion binds, as it does a large adsorbed molecule, far too high. The methods' agreement is therefore also counted without it. A value “on a cluster” is a hybrid's on the slab, corrected to the named method on a cluster that is cut from it, and so isn't independent of that hybrid's."], "members": [{"member": "Cl", "r²SCAN+rVV10": 2.2, "CCSD(T) on a cluster": 2.47, "HSE06-D3(BJ)": 2.21, "rev-vdW-DF2": 2.16, "RPBE": 2.31, "ωB97M-V on a cluster": 2.39}, {"member": "OEt", "r²SCAN+rVV10": 2.05, "CCSD(T) on a cluster": 2.33, "HSE06-D3(BJ)": 2.07, "rev-vdW-DF2": 2.0, "RPBE": 2.25, "ωB97M-V on a cluster": 2.22}], "agreement": {"margin": 0.03, "all methods but CCSD(T) on a cluster and RPBE and ωB97M-V on a cluster": {"on_each_member's_sign": {"agree": 2, "disagree": 0}, "on_each_pair's_order": {"agree": 1, "disagree": 0}}, "all methods": {"on_each_member's_sign": {"agree": 2, "disagree": 0}, "on_each_pair's_order": {"agree": 1, "disagree": 0}}, "HSE06-D3(BJ) against r²SCAN+rVV10": {"on_each_member's_sign": {"agree": 2, "disagree": 0}, "on_each_pair's_order": {"agree": 1, "disagree": 0}, "mean_difference": 0.015, "mean_absolute_difference_as_percent_of_the_mean_size": 0.7, "mean_absolute_difference_in_changes_between_members_as_percent_of_their_mean_size": 6.7}, "rev-vdW-DF2 against r²SCAN+rVV10": {"on_each_member's_sign": {"agree": 2, "disagree": 0}, "on_each_pair's_order": {"agree": 1, "disagree": 0}, "mean_difference": -0.045, "mean_absolute_difference_as_percent_of_the_mean_size": 2.1, "mean_absolute_difference_in_changes_between_members_as_percent_of_their_mean_size": 6.7}, "CCSD(T) on a cluster against r²SCAN+rVV10": {"on_each_member's_sign": {"agree": 2, "disagree": 0}, "on_each_pair's_order": {"agree": 1, "disagree": 0}, "mean_difference": 0.275, "mean_absolute_difference_as_percent_of_the_mean_size": 12.9, "mean_absolute_difference_in_changes_between_members_as_percent_of_their_mean_size": 6.7}, "RPBE against r²SCAN+rVV10": {"on_each_member's_sign": {"agree": 2, "disagree": 0}, "on_each_pair's_order": {"agree": 1, "disagree": 0}, "mean_difference": 0.155, "mean_absolute_difference_as_percent_of_the_mean_size": 7.3, "mean_absolute_difference_in_changes_between_members_as_percent_of_their_mean_size": 60.0}, "ωB97M-V on a cluster against r²SCAN+rVV10": {"on_each_member's_sign": {"agree": 2, "disagree": 0}, "on_each_pair's_order": {"agree": 1, "disagree": 0}, "mean_difference": 0.18, "mean_absolute_difference_as_percent_of_the_mean_size": 8.5, "mean_absolute_difference_in_changes_between_members_as_percent_of_their_mean_size": 13.3}}}, {"quantity": "the saddle's energy from the gas, in eV", "methods_and_checks": ["Plane-wave PAW DFT on slabs in VASP 6.6.1, with no zero-point terms. A learned potential proposed the structures, r²SCAN+rVV10 converged them, and any other method is a single point on those. This sort of step missed our check against measurements. Against 4 measured apparent activation energies, of silanes with silica's OH and of water with Al–CH₃, with zero-point terms added, r²SCAN+rVV10 was off by 0.27 eV on average (31% of their mean size), and too low in 2. On the same structures the error was 0.26 eV (30%) in HSE06-D3(BJ), 0.28 eV (33%) in rev-vdW-DF2, 0.48 eV (56%) in RPBE. Of 5 differences over 0.3 eV between those cases, r²SCAN+rVV10 had the right sign in 3, and was off by 0.45 eV (55%) on average. One reference was measured in supercritical CO₂, and one is our slope through two measured rates. No barrier of a metal precursor, or on a nitride, was checked. As a rough test of energies, one molecule's ligand exchanges in r²SCAN+rVV10 released this share of a whole cycle's measured heat, which includes the film's condensation: 72% for Al₂O₃. These checks, and any counts of repeated searches, are from calculations in our DFT code, another code. On our DFT code's structures for 81 cases, VASP's barriers and energies differed from that code's by a mean 0.016 eV in r²SCAN+rVV10 (1.4% of their mean size), by 0.009 eV or less in HSE06-D3(BJ) and RPBE (under 1%), and by 0.031 eV in rev-vdW-DF2 (3%). In the 38 quickest of 64 cases that were repeated whole, r²SCAN+rVV10's values differed by a median 0.013 eV (1%). But three of those searches ended with another path or site, and had values up to fourfold, or 1.5 eV, apart. RPBE has no dispersion term, so can put a state that dispersion binds, as it does a large adsorbed molecule, far too high. The methods' agreement is therefore also counted without it. A value “on a cluster” is a hybrid's on the slab, corrected to the named method on a cluster that is cut from it, and so isn't independent of that hybrid's."], "members": [{"member": "Cl", "r²SCAN+rVV10": 2.13, "CCSD(T) on a cluster": 2.4, "HSE06-D3(BJ)": 2.12, "rev-vdW-DF2": 2.09, "RPBE": 2.31, "ωB97M-V on a cluster": 2.31}, {"member": "OEt", "r²SCAN+rVV10": 1.99, "CCSD(T) on a cluster": 2.27, "HSE06-D3(BJ)": 2.01, "rev-vdW-DF2": 1.94, "RPBE": 2.25, "ωB97M-V on a cluster": 2.15}], "agreement": {"margin": 0.03, "all methods but CCSD(T) on a cluster and RPBE and ωB97M-V on a cluster": {"on_each_member's_sign": {"agree": 2, "disagree": 0}, "on_each_pair's_order": {"agree": 1, "disagree": 0}}, "all methods": {"on_each_member's_sign": {"agree": 2, "disagree": 0}, "on_each_pair's_order": {"agree": 1, "disagree": 0}}, "HSE06-D3(BJ) against r²SCAN+rVV10": {"on_each_member's_sign": {"agree": 2, "disagree": 0}, "on_each_pair's_order": {"agree": 1, "disagree": 0}, "mean_difference": 0.005, "mean_absolute_difference_as_percent_of_the_mean_size": 0.7, "mean_absolute_difference_in_changes_between_members_as_percent_of_their_mean_size": 21.4}, "rev-vdW-DF2 against r²SCAN+rVV10": {"on_each_member's_sign": {"agree": 2, "disagree": 0}, "on_each_pair's_order": {"agree": 1, "disagree": 0}, "mean_difference": -0.045, "mean_absolute_difference_as_percent_of_the_mean_size": 2.2, "mean_absolute_difference_in_changes_between_members_as_percent_of_their_mean_size": 7.1}, "CCSD(T) on a cluster against r²SCAN+rVV10": {"on_each_member's_sign": {"agree": 2, "disagree": 0}, "on_each_pair's_order": {"agree": 1, "disagree": 0}, "mean_difference": 0.275, "mean_absolute_difference_as_percent_of_the_mean_size": 13.3, "mean_absolute_difference_in_changes_between_members_as_percent_of_their_mean_size": 7.1}, "RPBE against r²SCAN+rVV10": {"on_each_member's_sign": {"agree": 2, "disagree": 0}, "on_each_pair's_order": {"agree": 1, "disagree": 0}, "mean_difference": 0.22, "mean_absolute_difference_as_percent_of_the_mean_size": 10.7, "mean_absolute_difference_in_changes_between_members_as_percent_of_their_mean_size": 57.1}, "ωB97M-V on a cluster against r²SCAN+rVV10": {"on_each_member's_sign": {"agree": 2, "disagree": 0}, "on_each_pair's_order": {"agree": 1, "disagree": 0}, "mean_difference": 0.17, "mean_absolute_difference_as_percent_of_the_mean_size": 8.3, "mean_absolute_difference_in_changes_between_members_as_percent_of_their_mean_size": 14.3}}}, {"quantity": "the adsorption energy, in eV", "methods_and_checks": ["Plane-wave PAW DFT on slabs in VASP 6.6.1, with no zero-point terms. A learned potential proposed the structures, r²SCAN+rVV10 converged them, and any other method is a single point on those. This sort of step missed our check against measurements. Against 4 measured apparent activation energies, of silanes with silica's OH and of water with Al–CH₃, with zero-point terms added, r²SCAN+rVV10 was off by 0.27 eV on average (31% of their mean size), and too low in 2. On the same structures the error was 0.26 eV (30%) in HSE06-D3(BJ), 0.28 eV (33%) in rev-vdW-DF2, 0.48 eV (56%) in RPBE. Of 5 differences over 0.3 eV between those cases, r²SCAN+rVV10 had the right sign in 3, and was off by 0.45 eV (55%) on average. One reference was measured in supercritical CO₂, and one is our slope through two measured rates. No barrier of a metal precursor, or on a nitride, was checked. As a rough test of energies, one molecule's ligand exchanges in r²SCAN+rVV10 released this share of a whole cycle's measured heat, which includes the film's condensation: 72% for Al₂O₃. These checks, and any counts of repeated searches, are from calculations in our DFT code, another code. On our DFT code's structures for 81 cases, VASP's barriers and energies differed from that code's by a mean 0.016 eV in r²SCAN+rVV10 (1.4% of their mean size), by 0.009 eV or less in HSE06-D3(BJ) and RPBE (under 1%), and by 0.031 eV in rev-vdW-DF2 (3%). In the 38 quickest of 64 cases that were repeated whole, r²SCAN+rVV10's values differed by a median 0.013 eV (1%). But three of those searches ended with another path or site, and had values up to fourfold, or 1.5 eV, apart. RPBE has no dispersion term, so can put a state that dispersion binds, as it does a large adsorbed molecule, far too high. The methods' agreement is therefore also counted without it. A value “on a cluster” is a hybrid's on the slab, corrected to the named method on a cluster that is cut from it, and so isn't independent of that hybrid's."], "members": [{"member": "Cl", "r²SCAN+rVV10": -0.07, "CCSD(T) on a cluster": -0.08, "HSE06-D3(BJ)": -0.09, "rev-vdW-DF2": -0.07, "RPBE": 0.07, "ωB97M-V on a cluster": -0.08}, {"member": "OEt", "r²SCAN+rVV10": -0.06, "CCSD(T) on a cluster": -0.06, "HSE06-D3(BJ)": -0.07, "rev-vdW-DF2": -0.06, "RPBE": 0.03, "ωB97M-V on a cluster": -0.06}], "agreement": {"margin": 0.03, "all methods but CCSD(T) on a cluster and RPBE and ωB97M-V on a cluster": {"on_each_member's_sign": {"agree": 2, "disagree": 0}, "on_each_pair's_order": {"agree": 0, "disagree": 0, "too_close_to_tell": 1}}, "all methods": {"on_each_member's_sign": {"agree": 0, "disagree": 1, "too_close_to_tell": 1}, "on_each_pair's_order": {"agree": 0, "disagree": 0, "too_close_to_tell": 1}}, "HSE06-D3(BJ) against r²SCAN+rVV10": {"on_each_member's_sign": {"agree": 2, "disagree": 0}, "on_each_pair's_order": {"agree": 0, "disagree": 0, "too_close_to_tell": 1}, "mean_difference": -0.015, "mean_absolute_difference_as_percent_of_the_mean_size": 23.1, "mean_absolute_difference_in_changes_between_members_as_percent_of_their_mean_size": null}, "rev-vdW-DF2 against r²SCAN+rVV10": {"on_each_member's_sign": {"agree": 2, "disagree": 0}, "on_each_pair's_order": {"agree": 0, "disagree": 0, "too_close_to_tell": 1}, "mean_difference": 0.0, "mean_absolute_difference_as_percent_of_the_mean_size": 0.0, "mean_absolute_difference_in_changes_between_members_as_percent_of_their_mean_size": null}, "CCSD(T) on a cluster against r²SCAN+rVV10": {"on_each_member's_sign": {"agree": 2, "disagree": 0}, "on_each_pair's_order": {"agree": 0, "disagree": 0, "too_close_to_tell": 1}, "mean_difference": -0.005, "mean_absolute_difference_as_percent_of_the_mean_size": 7.7, "mean_absolute_difference_in_changes_between_members_as_percent_of_their_mean_size": null}, "RPBE against r²SCAN+rVV10": {"on_each_member's_sign": {"agree": 0, "disagree": 1, "too_close_to_tell": 1}, "on_each_pair's_order": {"agree": 0, "disagree": 0, "too_close_to_tell": 1}, "mean_difference": 0.115, "mean_absolute_difference_as_percent_of_the_mean_size": 176.9, "mean_absolute_difference_in_changes_between_members_as_percent_of_their_mean_size": null}, "ωB97M-V on a cluster against r²SCAN+rVV10": {"on_each_member's_sign": {"agree": 2, "disagree": 0}, "on_each_pair's_order": {"agree": 0, "disagree": 0, "too_close_to_tell": 1}, "mean_difference": -0.005, "mean_absolute_difference_as_percent_of_the_mean_size": 7.7, "mean_absolute_difference_in_changes_between_members_as_percent_of_their_mean_size": null}}}, {"quantity": "the reaction energy, in eV", "methods_and_checks": ["Plane-wave PAW DFT on slabs in VASP 6.6.1, with no zero-point terms. A learned potential proposed the structures, r²SCAN+rVV10 converged them, and any other method is a single point on those. This sort of step missed our check against measurements. Against 4 measured apparent activation energies, of silanes with silica's OH and of water with Al–CH₃, with zero-point terms added, r²SCAN+rVV10 was off by 0.27 eV on average (31% of their mean size), and too low in 2. On the same structures the error was 0.26 eV (30%) in HSE06-D3(BJ), 0.28 eV (33%) in rev-vdW-DF2, 0.48 eV (56%) in RPBE. Of 5 differences over 0.3 eV between those cases, r²SCAN+rVV10 had the right sign in 3, and was off by 0.45 eV (55%) on average. One reference was measured in supercritical CO₂, and one is our slope through two measured rates. No barrier of a metal precursor, or on a nitride, was checked. As a rough test of energies, one molecule's ligand exchanges in r²SCAN+rVV10 released this share of a whole cycle's measured heat, which includes the film's condensation: 72% for Al₂O₃. These checks, and any counts of repeated searches, are from calculations in our DFT code, another code. On our DFT code's structures for 81 cases, VASP's barriers and energies differed from that code's by a mean 0.016 eV in r²SCAN+rVV10 (1.4% of their mean size), by 0.009 eV or less in HSE06-D3(BJ) and RPBE (under 1%), and by 0.031 eV in rev-vdW-DF2 (3%). In the 38 quickest of 64 cases that were repeated whole, r²SCAN+rVV10's values differed by a median 0.013 eV (1%). But three of those searches ended with another path or site, and had values up to fourfold, or 1.5 eV, apart. RPBE has no dispersion term, so can put a state that dispersion binds, as it does a large adsorbed molecule, far too high. The methods' agreement is therefore also counted without it. A value “on a cluster” is a hybrid's on the slab, corrected to the named method on a cluster that is cut from it, and so isn't independent of that hybrid's."], "members": [{"member": "Cl", "r²SCAN+rVV10": 0.87, "HSE06-D3(BJ)": 0.79, "rev-vdW-DF2": 0.82, "RPBE": 0.59}, {"member": "OEt", "r²SCAN+rVV10": 1.32, "CCSD(T) on a cluster": 1.32, "HSE06-D3(BJ)": 1.2, "rev-vdW-DF2": 1.25, "RPBE": 0.76, "ωB97M-V on a cluster": 1.29}], "agreement": {"margin": 0.03, "all methods but RPBE and CCSD(T) on a cluster and ωB97M-V on a cluster": {"on_each_member's_sign": {"agree": 2, "disagree": 0}, "on_each_pair's_order": {"agree": 1, "disagree": 0}}, "all methods": {"on_each_member's_sign": {"agree": 2, "disagree": 0}, "on_each_pair's_order": {"agree": 1, "disagree": 0}}, "HSE06-D3(BJ) against r²SCAN+rVV10": {"on_each_member's_sign": {"agree": 2, "disagree": 0}, "on_each_pair's_order": {"agree": 1, "disagree": 0}, "mean_difference": -0.1, "mean_absolute_difference_as_percent_of_the_mean_size": 9.1, "mean_absolute_difference_in_changes_between_members_as_percent_of_their_mean_size": 8.9}, "rev-vdW-DF2 against r²SCAN+rVV10": {"on_each_member's_sign": {"agree": 2, "disagree": 0}, "on_each_pair's_order": {"agree": 1, "disagree": 0}, "mean_difference": -0.06, "mean_absolute_difference_as_percent_of_the_mean_size": 5.5, "mean_absolute_difference_in_changes_between_members_as_percent_of_their_mean_size": 4.4}, "RPBE against r²SCAN+rVV10": {"on_each_member's_sign": {"agree": 2, "disagree": 0}, "on_each_pair's_order": {"agree": 1, "disagree": 0}, "mean_difference": -0.42, "mean_absolute_difference_as_percent_of_the_mean_size": 38.4, "mean_absolute_difference_in_changes_between_members_as_percent_of_their_mean_size": 62.2}}}]}